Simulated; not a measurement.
{"formula": "Ba3In4Ge4", "space_group": "Immm", "property": "orbital make-up of the electronic states", "method": {"name": "r²SCAN, with Löwdin's projections of the states", "program": "our DFT code", "known_error": "In our tests on 61 crystals, our DFT code and VASP agreed within 0.05 eV on a centre and 1 point on a share nine times in ten, but another choice of orbitals often changes a share by 10 to 60% of itself, and typically moves a centre by 0.1 eV, or by 0.3 for an early metal's d and 0.7 for a metal's p."}, "notes": ["Our DFT code projects the states on free atoms' orbitals, made orthogonal by Löwdin's method, and our own script averages over energy, so counts and shares are approximate.", "A shell's centre is the mean energy of the middle 80% of its filled states, over all its element's atoms, and its marks are the means around their 10% and 90% points. Its count includes its share of the bonds, so a formally empty shell has one too.", "Energies are from the Fermi level, and states are counted down to −17 eV. A shell may have gaps between its marks, so its centre is a mean and needn't be a level. Weight in a distant band can pull a mark far out, and the centre too.", "Densities of states are of both spins, and are converged to about 5%, except beside narrow peaks and in dips. Those at the Fermi level are averaged over about 0.1 eV, so beside a steep edge they take in its tail.", "The rest of the states lies in shells that aren't named, such as most elements' outer s, or in no orbital, as between the atoms. Most metals' empty p shells aren't projected on, so their neighbours' counts and shares take in part of that weight.", "The empty d shell of Ba is projected on for the shares, and not for the counts.", "The d shell of Ba is wide enough to take in part of the neighbours' states, so its weight at the Fermi level can be too high.", "These states are calculated without spin–orbit coupling, which would split Ba 5p and In 5p."], "structure": {"cell": {"a": 5.258, "b": 7.605, "c": 15.849}, "sites": [["Ba", "2a", 0, 0, 0], ["Ba", "4j", 0.5, 0, 0.3774], ["In", "8l", 0, 0.3009, 0.33], ["Ge", "4h", 0, 0.1708, 0.5], ["Ge", "4i", 0, 0, 0.2132]], "relaxed_in": "r²SCAN", "starting_structure": "a calculated one from the Alexandria database"}, "values": {"filled_shells": {"Ba 5p": {"electrons_per_atom": 5.9, "centre_eV": -14.08, "lower_mark_eV": -14.3, "upper_mark_eV": -13.5}, "In 5s": {"electrons_per_atom": 1.3, "centre_eV": -5.24, "lower_mark_eV": -8.9, "upper_mark_eV": -1.1}, "In 5p": {"electrons_per_atom": 2.0, "centre_eV": -3.58, "lower_mark_eV": -9.8, "upper_mark_eV": -0.7}, "Ge 4s": {"electrons_per_atom": 1.6, "centre_eV": -8.05, "lower_mark_eV": -9.7, "upper_mark_eV": -3.1}, "Ge 4p": {"electrons_per_atom": 3.2, "centre_eV": -2.44, "lower_mark_eV": -6.4, "upper_mark_eV": -0.7}}, "states_at_the_fermi_level_per_eV_per_atom": 0.28, "mean_states_per_eV_per_atom_in_ranges_from_the_fermi_level": {"−1.5 to 0 eV": 0.42, "−0.3 to 0 eV": 0.27, "0 to 0.3 eV": 0.29, "0 to 1.5 eV": 0.5}, "shares_at_the_fermi_level_percent": {"Ge 4p": 27, "In 5p": 24, "Ba 5d": 21, "In 5s": 16, "Ge 4s": 8, "the rest": 5}, "states_at_the_fermi_level_per_eV_per_atom_of_its_element": {"Ba 5d": 0.22, "In 5s": 0.12, "In 5p": 0.19, "Ge 4s": 0.063, "Ge 4p": 0.21}}, "ground_state": {"method": "r²SCAN", "program": "our DFT code", "energy_above_hull_meV_per_atom": 119, "magnetic_order": "none"}, "notes_on_the_results": {"notes": ["Within 1.5 eV of the Fermi level the density of states, per eV and atom and averaged over about 0.1 eV, is highest (0.75) at +0.80 eV. Within 1.5 eV of the Fermi level it is lowest (0.21) at −1.25 eV."]}, "run_times": {"this_property": ["Our DFT code, r²SCAN single point with density of states, 2 runs (11 atoms, 7×7×7 k-mesh, 13×13×13 k-mesh for the density of states): 81 to 84 s each on 16 vCPUs (Intel Xeon).", "Of these, the runs added for the analysis of the shells (methods run: r²SCAN) used 22 vCPU-minutes.", "Of these, the runs added for the analysis of the Fermi level (methods run: r²SCAN) used 22 vCPU-minutes.", "A calculation may also rest on runs that weren't added for it."]}}